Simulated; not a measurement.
{"formula": "InSe3", "space_group": "P1", "property": "point defect", "of": {"defect": "P on Se's site", "site": ["Se", "1a", 0.9793, 0.7258, 0.347]}, "method": {"name": "HSE06 supercell at one k-point, with the atoms held where r²SCAN+rVV10 left them after a search in PBEsol, and corrected for its size", "program": "VASP 6.6.1, with our DFT code for the band gap and the permittivities, and pydefect 0.10.1 for the correction"}, "notes": ["Only the nearest neighbours are listed, so longer bonds may be left out."], "caution": "The crystal's structure or ground state is in some doubt; see the notes after the results.", "structure": {"cell": {"a": 4.102, "b": 7.622, "c": 8.078, "alpha": 67.22, "beta": 84, "gamma": 81}, "sites": [["In", "1a", 0, 0, 0], ["In", "1a", 0.4339, 0.4613, 0.7293], ["Se", "1a", 0.2597, 0.8247, 0.5396], ["Se", "1a", 0.4144, 0.5359, 0.2465], ["Se", "1a", 0.4706, 0.2672, 0.5252], ["Se", "1a", 0.5559, 0.9015, 0.8641], ["Se", "1a", 0.9059, 0.3609, 0.9621], ["Se", "1a", 0.9793, 0.7258, 0.347]], "relaxed_in": "r²SCAN+rVV10", "starting_structure": "a calculated one from the Alexandria database"}, "values": {"host_band_gap_eV": 1.4, "stable_charges": [1, -1], "transition_levels": [{"charges": "+1/-1", "above_valence_band_eV": 0.48, "below_conduction_band_eV": 0.93}]}, "ground_state": {"method": "r²SCAN+rVV10", "program": "our DFT code", "energy_above_hull_meV_per_atom": 85, "magnetic_order": "none"}, "notes_on_the_results": {"notes": ["Charges from +1 to −1 were calculated, in a supercell of 48 atoms whose images lie 10.9 Å apart. There, at one mean-value k-point, away from Γ, VASP relaxed 13 defect structures with PBEsol, and then, with r²SCAN+rVV10, the best at each charge that the defect held. A relaxation stops, often at its first step in the second functional, once it is predicted to gain under 4 meV more in the first or 8 meV in the second, and that gain is counted. One that runs out of steps may have up to 50 meV left. The size correction (after Kumagai and Oba) uses a static permittivity of 8.7 to 19.7 by axis. Of three sites it is on the one that is lowest at a charge of −1, by 0.88 and 0.90 eV in PBEsol. Its other charges were started only there, and on another site its levels may differ. Of the six sites that Se has, only three were calculated.", "VASP then ran HSE06 on four of the defect's structures and on the perfect cell, with the atoms held. Those are the states that were stable in r²SCAN or might become so, and the hybrid hasn't tested any other charge. The valence-band top is the perfect cell's highest level, moved by r²SCAN's step from its k-point to the true top, and the gap of 1.4 eV is HSE06's by our DFT code.", "As the Fermi level rises through the gap, the defect's charge goes from +1 to −1. (+1/−1) lies 0.48 eV above the valence-band top and 0.93 eV below the conduction-band bottom. It takes more than one electron at once (negative U), and there the charge 0 lies 0.23 eV higher.", "Counting from the valence-band top, the study from r²SCAN+rVV10's energies, in the same gap, has (+1/−1) at 0.41 eV.", "At a charge of −1, it has 2 Se at 2.30 Å and 1 In at 2.58 Å, where Se had 2 Se at 2.40 to 2.42 Å and 1 In at 2.77 Å. At a charge of +1, it has 3 Se at 2.20 to 2.42 Å and 1 In at 2.67 Å, where Se had 2 Se at 2.40 to 2.42 Å and 1 In at 2.77 Å, and lies 0.3 Å off the site, and 2 Se atoms have moved 0.7 to 0.9 Å towards the defect's site.", "The remaining notes are on the crystal's structure and ground state.", "Another structure of this formula, one from Alexandria in space group P1 too but with its atoms arranged differently, lies 22 meV per atom below the crystal.", "At its size, the gap in r²SCAN+rVV10 is typically 20 to 40% too narrow, by our tests, and can be under half the real one."], "on_the_method": {"known_error": "Only two deep acceptors' levels were checked, which were 0.06 and 0.13 eV deeper than measured."}}, "run_times": {"this_property": ["Our DFT code, r²SCAN single point (8 atoms, 48 k-points): 16 s on 4 vCPUs (AMD EPYC).", "Our DFT code, r²SCAN single point (8 atoms, 180 k-points): 14 s on 16 vCPUs (AMD EPYC).", "Our DFT code, r²SCAN single point with band energies (8 atoms, 96 k-points, bands at 298 k-points): 22 s on 16 vCPUs (AMD EPYC).", "Our DFT code, r²SCAN single point with band energies (8 atoms, 96 k-points, bands at 22 k-points): 32 s on 4 vCPUs (AMD EPYC).", "Our DFT code, HSE06 single point with band energies (8 atoms, 72 k-points, bands at 5 k-points): 6.3 min on 16 vCPUs (Intel Xeon).", "Our DFT code, r²SCAN single point with band energies (8 atoms, 96 k-points, bands at 4 k-points): 28 s on 4 vCPUs (Intel Xeon).", "Our DFT code, r²SCAN DFPT Γ-point phonons, permittivity and Born charges with their ground state (8 atoms, 96 k-points, further k-points of its own for the field's response): 4.1 min on 16 vCPUs (Intel Xeon).", "pydefect, finite-size charge corrections, 25 runs: 2 to 3 s each on 4 vCPUs, summing to 59 s.", "Its runs, timed or not, include those on the perfect crystal, and the semilocal search for the defect's structures."]}}